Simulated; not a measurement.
{"formula": "RbHSO4", "space_group": "Pc", "property": "point defect", "of": {"defect": "Sr on Rb's site", "site": ["Rb", "2a", 0.2508, 0.4184, 0.3296]}, "method": {"name": "r²SCAN supercell at one k-point, searched from several starting structures in PBEsol, corrected for its size, and set against HSE06's band edges", "program": "VASP 6.6.1, with our DFT code for the band edges and the permittivity, and pydefect 0.10.1 for the correction"}, "notes": ["The remaining notes are on the crystal's structure and ground state.", "The gap in r²SCAN is typically 20 to 30% too narrow, by our tests."], "caution": "Some of these results are doubtful; see the notes after them.", "values": {"host_band_gap_eV": 7.37, "stable_charges": [1, 0], "further_charges_may_be_stable": true, "transition_levels": [{"charges": "+1/0", "above_valence_band_eV": 4.24, "below_conduction_band_eV": 3.13, "kind": "electron localised at the defect"}], "formation_energy_with_fermi_level_at_valence_band_top_eV": {"+1": -2.16, "0": 2.08}, "formation_energy_with_fermi_level_in_mid_gap_eV": 1.52, "growth_for_these_energies": {"favours_the_defect": "most", "chemical_potentials_from_elements_at_0_K_eV": {"Sr": -7.38, "Rb": -3.8}, "in_equilibrium_with": ["H₂ gas at 1000 K and 1 bar", "solid SrSO₄ from the Materials Project"]}, "unpaired_electrons": {"+1": 0, "0": 1}, "capture_of_a_carrier": {"charge_before": 0, "captures": "hole", "zero_phonon_line_eV": 4.24, "relaxation_energy_eV": 3.79, "mean_phonon_energy_meV": 60, "huang_rhys_factor": 63.1, "classical_barrier_to_nonradiative_capture_eV": 0.01, "emission_peak_if_radiative_eV": null, "emission_width_at_300_K_eV": null}}, "structure": {"cell": {"a": 14.347, "b": 4.585, "c": 14.774, "beta": 120.9}, "sites": [["Rb", "2a", 0, 0.0139, 0], ["Rb", "2a", 0.2508, 0.4184, 0.3296], ["Rb", "2a", 0.5001, 0.1557, 0.7511], ["Rb", "2a", 0.7466, 0.4088, 0.579], ["H", "2a", 0.0035, 0.4313, 0.3046], ["H", "2a", 0.246, 0.0214, 0.0222], ["H", "2a", 0.4974, 0.4032, 0.0653], ["H", "2a", 0.7553, 0.0144, 0.2772], ["S", "2a", 0.2527, 0.4548, 0.0855], ["S", "2a", 0.4991, 0.0201, 0.9874], ["S", "2a", 0.7475, 0.4455, 0.3338], ["S", "2a", 0.997, 0.0084, 0.743], ["O", "2a", 0.0398, 0.2364, 0.3313], ["O", "2a", 0.0908, 0.0946, 0.7362], ["O", "2a", 0.1567, 0.4726, 0.5906], ["O", "2a", 0.215, 0.2211, 0.9947], ["O", "2a", 0.2911, 0.2993, 0.5492], ["O", "2a", 0.3397, 0.3263, 0.1823], ["O", "2a", 0.4004, 0.0961, 0.8892], ["O", "2a", 0.4972, 0.1922, 0.0797], ["O", "2a", 0.5011, 0.2828, 0.5177], ["O", "2a", 0.5973, 0.1054, 0.9883], ["O", "2a", 0.6596, 0.3179, 0.3426], ["O", "2a", 0.7105, 0.3031, 0.7617], ["O", "2a", 0.7831, 0.2167, 0.2775], ["O", "2a", 0.8438, 0.4912, 0.9354], ["O", "2a", 0.9096, 0.1176, 0.146], ["O", "2a", 0.9586, 0.2433, 0.7838]], "relaxed_in": "r²SCAN", "starting_structure": "a calculated one from the Materials Project"}, "ground_state": {"method": "r²SCAN", "program": "our DFT code", "energy_above_hull_meV_per_atom": 0, "magnetic_order": "none"}, "notes_on_the_results": {"notes": ["Charges from +1 to −1 were calculated, in a supercell of 112 atoms whose images lie 9.2 Å apart. There, at one mean-value k-point, away from Γ, VASP relaxed 13 defect structures with PBEsol, and then, with r²SCAN, the best at each charge that the defect held. A relaxation stops, often at its first step in the second functional, once it is predicted to gain under 4 meV more in the first or 8 meV in the second, and that gain is counted. One that runs out of steps may have up to 50 meV left. The size correction (after Kumagai and Oba) uses a static permittivity of 4.5 to 5.7 by axis. Of three sites it is on the one that is lowest at a charge of +1, by 0.01 and 0.02 eV in PBEsol. Its other charges were started only there, and on another site its levels may differ. Of the four sites that Rb has, only three were calculated.", "Aligned by the mean electrostatic potential, HSE06's valence-band top lies 0.85 eV below r²SCAN's, and its conduction-band bottom 0.31 eV above r²SCAN's, whose gap is 6.22 eV with the supercell's settings. Unless it is said below, a deep level stays put while those edges move, so its depth changes by that edge's shift.", "At the level (+1/0) the electron is localised in an antibonding orbital around one O (one with 2 Rb and 1 S neighbours). Its energy is taken from the orbital that it fills, in the distorted cell with that orbital empty, since r²SCAN would spread it out, and moves with the conduction-band bottom from r²SCAN to HSE06. It isn't known whether the defect can turn negative, since no starting structure put a second electron into the first one's distortion.", "At a charge of +1, it has 9 O at 2.54 to 2.98 Å and 2 H at 3.32 to 3.49 Å, where Rb had 10 O at 2.90 to 3.28 Å and 2 H at 3.37 to 3.52 Å (of which 1 O is now 3.74 Å away). At a charge of 0 the defect has the localised electron. 37% of its orbital is on one O, with 26% on one S and 29% in all on two more O nearby. The first O's bond to S, of 1.47 Å, lengthens by 0.57 Å, and its 2 bonds to Rb, of 3.03 to 3.09 Å, shorten by between 0.16 and 0.26 Å. The O moves 0.67 Å relative to those neighbours. A bond breaks between one H and one O, which part from 1.03 to 1.74 Å.", "At a charge of 0 the defect can capture a hole from the valence-band top, which frees 4.24 eV. The atoms then move, by 6.8 amu^½ Å in mass-weighted distance, and give 3.79 eV to phonons, so the emission peaks at 0.45 eV. Of that relaxation, 0.35 eV is the correction for the cell's size, mostly for the ions' polarisation beyond it. The motion and its forces are only those within the cell. By the forces that set off that motion, the phonons' mean energy is 60 meV, and so the Huang–Rhys factor is 63. That makes the band 1.12 eV wide at half its height in the cold, and 1.24 eV at 300 K. The two states' parabolas cross 0.01 eV up, which is the classical barrier to capture without light. Any error in HSE06's gap passes into these energies. Stiff modes rule the phonons' mean energy, so the Huang–Rhys factor is a lower bound. By these energies so much of what the capture frees goes to phonons that it would hardly give light, so its peak and width are only for information. The hole is taken from its band's edge, though by this method it first traps itself in this crystal, by 1.24 eV, which would lower the zero-phonon line by as much. In our tests in GaN, this method's emission peaks were 0.15 to 0.9 eV too low.", "At a charge of −1 the extra electrons spread widely from each of the search's usual starting structures that settled in PBEsol, whose conduction band lies too low. So four distorted starting structures were relaxed again at a k-point where that band lies 0.77 eV higher. The lowest structure that kept those electrons localised was relaxed in r²SCAN at the usual k-point, and kept them there too.", "H₂ and O₂ are taken as no richer than at 1000 K and 1 bar, and all else is at 0 K. With the Fermi level less than 2.16 eV above the valence-band top its energy is below zero, so it would form until it had pushed the Fermi level back.", "Only the nearest neighbours are listed, so longer bonds may be left out. HSE06 often makes so wide a gap too narrow, by a few tenths of an eV or, in the widest, by over 2 eV, so levels may lie further from one edge or both than is given, and one just inside the true gap may be missed. The edges' error also passes into the formation energies of charged states, and of those with a shallow or localised carrier."], "on_the_method": {"known_error": "Twenty donors' levels were 0.15 eV from measured ones on average, but the seven deeper than 0.1 eV were 0.4 off and the worst 1.4; formation energies were 0.5 eV off for Schottky and Frenkel pairs, nearly all in halides, and a like calculation of neutral oxygen vacancies was 0.8 eV off."}}, "run_times": {"this_property": ["Our DFT code, r²SCAN single point (56 atoms, 15 k-points): 24 s on 16 vCPUs (Intel Xeon).", "Our DFT code, HSE06 single point (56 atoms, 12 k-points): 4.9 min on 32 vCPUs (Intel Xeon).", "Our DFT code, r²SCAN single point with band energies (56 atoms, 36 k-points, bands at 4 k-points): 26 s on 16 vCPUs (AMD EPYC).", "Our DFT code, r²SCAN DFPT Γ-point phonons, permittivity and Born charges with their ground state (56 atoms, 15 k-points, further k-points of its own for the field's response): 13 min on 16 vCPUs (Intel Xeon).", "pydefect, finite-size charge corrections, 19 runs: 2 to 3 s each on 4 vCPUs, summing to 43 s.", "Its runs, timed or not, include those on the perfect crystal, and any on an element, but not those behind its hull of competing phases."]}}